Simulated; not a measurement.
{"formula": "YMgSi", "space_group": "P-62m", "property": "optical response and colour of a metal", "method": {"name": "r²SCAN", "program": "dft", "known_error": "In our tests on 21 metals, its reflectance near 633 nm missed the measured one by 4 percentage points in the median, but by 19 to 28 in copper, TiN and AuAl₂, and in an earlier test by 38 in VN."}, "notes": ["The spectrum is that of independent particles, without local fields or spin–orbit coupling. The free electrons' damping isn't calculated, but taken as 0.1 eV. The transitions between bands are smeared by 0.1 eV, and their lifetimes, which would smooth peaks and dips, are left out.", "A reflectance is a flat surface's at normal incidence, and the colour is that of its mirror reflection in daylight. They and ε are means over polarisations. The film is free-standing and has that mean ε, and the sunlight is AM1.5G. The sphere is far smaller than the wavelength, and a value for a range is a mean over photon energy.", "These are the figures of the magnetic order that is given, and can change much with that order. The plasma energy and colour can be far off if the moments are false.", "The lowest plasmon is taken as the first energy at which ε₁ rises through zero with an ε₂ under 2, or under 5 if that zero is sharp. The strongest peak of energy loss can lie far higher. Over 8 eV ε₁ often grazes zero, so the plasmon can be many eV wide, and another zero could have counted. Its energy hasn't been tested against measurement.", "The remaining notes are on the crystal's structure and ground state.", "r²SCAN can give a metal moments that are too large, or that the real one lacks, and can choose the wrong order."], "values": {"unscreened_plasma_energy_of_free_electrons_eV": 1.95, "least_unscreened_plasma_energy_over_polarisations_eV": 1.64, "polarisation_of_plasmon_and_onset": "along c", "lowest_plasmon_eV": 14.18, "interband_onset_eV": null, "reflectance_percent": {"450 nm": 51, "550 nm": 50, "633 nm": 47, "650 nm": 46}, "permittivity_at_633_nm": {"ε1": 12, "ε2": 19}, "interband_ε2": {"0.5 eV": 30, "0.75 eV": 29, "1 eV": 17, "1.25 eV": 18, "1.5 eV": 13, "2 eV": 19, "3 eV": 18, "5 eV": 7.6}, "colour_CIELAB": {"L*": 76, "a*": -1, "b*": -2, "C*": 3}, "sunlight_absorbed_by_an_opaque_piece_percent": 52, "daylight_through_a_10_nm_film_percent": 21, "width_of_hyperbolic_range_eV": 0.0, "absorption_of_a_small_sphere_in_water_um2_per_um3": {"400 to 700 nm": 10, "700 to 1350 nm": 5.1}, "mean_interband_ε2_from_800_to_2500_nm": 21}, "structure": {"cell": {"a": 7.309, "c": 4.201}, "sites": [["Y", "3f", 0.4033, 0, 0], ["Mg", "3g", 0.7491, 0, 0.5], ["Si", "1a", 0, 0, 0], ["Si", "2d", "1/3", "2/3", 0.5]], "relaxed_in": "r²SCAN", "starting_structure": "a calculated one from the Alexandria database"}, "ground_state": {"method": "r²SCAN", "program": "dft", "energy_above_hull_meV_per_atom": 93, "magnetic_order": "ferromagnetic"}, "notes_on_the_results": {"notes": ["The free electrons' plasma energy is 1.95 eV (1.6 across c and 2.5 along c). The plasmon is given for light polarised along c, where the crystal conducts best. That polarisation's ε₁ first rises through zero at 0.44 eV, but with an ε₂ of 23 that is too damped to count as a plasmon. The lowest zero that is sharp, or has little loss, is the plasmon at 14.18 eV.", "Up to 8 eV, the mean ε₂ of the transitions between bands has a local peak of 21 at 2.4 eV. For light polarised along c, the ε₂ of the transitions between bands is already over 1 at 0.3 eV, the lowest energy that is looked at, so no onset is given. A clear window, in which it stays under 1 just above the plasmon, is looked for only where the plasmon lies under 5 eV.", "At 633 nm, by axis, ε is 13 + 23i across c and 11 + 10i along c. Depending on the polarisation, it reflects 51% across c and 38% along c, a contrast of 13 points.", "The absorption of a small sphere of it in water has no strong, clear peak between 0.5 and 5 eV, but rises to 71 μm² per μm³ by 5 eV. The sphere's plasmon needs ε₁ near −3.5 and a small ε₂.", "From 2.78 eV to 3.45 eV, ε₁ is negative for one polarisation and positive for another, and that is the widest of several such stretches. But to count as hyperbolic it has to be larger in size than ε₂ in both, and no such range is 0.05 eV wide. Within that stretch it comes nearest at 3.04 eV, where ε is −3.3 + 17i across c and 5.4 + 18i along c."]}, "run_times": {"this_property": ["r²SCAN single point with independent-particle optics (9 atoms, 588 k-points, 111 bands, k·p interpolation between the k-points, spin-polarised): 3.4 min on 4 vCPUs (Intel Xeon)."]}}